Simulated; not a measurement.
{"formula": "Y3AgGa3", "space_group": "C2/m", "property": "relaxed structure and formation energy", "method": {"name": "r²SCAN", "program": "dft", "known_error": "On alloys and other crystals with few anions or none in our tests, it missed measured formation enthalpies by 0.05 eV per atom and volumes by 1.5% on average. Its competing phases and elements may have used any of our builds. Put on one zero, their energies agreed within 0.13 meV per atom in nine of ten, but about one magnetic run in fifty ended in another state."}, "notes": ["A learned potential took the relaxation's first steps, and DFT finished it. No distortion of lower symmetry was looked for, except any that an order of spins or orbitals brings, so the crystal may be unstable against one.", "The hull is built from a list of measured and predicted phases of these elements, in the same method. Most of those were relaxed by a learned potential and then loosely by DFT, which in a few left the potential's cell as it was.", "In our tests the cohesive energies of 22 transition metals missed by 0.4 eV per atom on average, and a compound carries its elements' errors in proportion.", "The states at the Fermi level are averaged over about 0.1 eV.", "A label such as Y1 counts that element's sites, in the structure's order.", "The formation energy is relative to hcp Y (ferromagnetic in r²SCAN, unlike the real metal; the moments lower that metal by about 40 meV per Y atom), fcc Ag and α-Ga.", "Our list of phases has no other structure of this formula, so none was compared."], "caution": "Some of these results are doubtful; see the notes after them.", "values": {"formation_energy_eV_per_atom": -0.663, "energy_above_hull_meV_per_atom": 19, "cohesive_energy_eV_per_atom": 4.06, "band_gap_eV": 0.0, "states_at_fermi_level_per_eV_per_atom": 0.49, "unenhanced_sommerfeld_coefficient_mJ_per_K2_per_mol_of_atoms": 1.16, "density_g_per_cm3": 6.11, "volume_Å3_per_atom": 22.67, "magnetic_order": "none", "kind_of_order_is_decided_in_this_method": false, "list_of_orders": [{"order": "parallel spins", "energy_meV_per_magnetic_atom": 0}, {"order": "no moments", "energy_meV_per_magnetic_atom": 3.6}], "dimensions_of_bonding": 3, "is_polar": false, "nearest_neighbours_Å": {"Ga–Ga": 2.54, "Ag–Ga": 2.59, "Y–Ga": 3.04}, "neighbours": {"Y1": "7 Ga at 3.08 to 3.43 Å, 4 Ag (2 at 3.11, 1 at 3.20 and 1 at 3.26 Å) and 1 Y at 3.61 Å", "Y2": "7 Ga (4 at 3.07, 1 at 3.09 and 2 at 3.18 Å) and 6 Y (1 at 3.55, 1 at 3.60 and 4 at 3.84 Å)", "Y3": "6 Ga at 3.04 to 3.18 Å, 2 Ag at 3.25 Å and 7 Y at 3.55 to 4.02 Å", "Ag": "4 Ga (2 at 2.59, 1 at 2.71 and 1 at 2.90 Å) and 6 Y at 3.11 to 3.26 Å", "Ga1": "1 Ga at 2.54 Å, 3 Ag (2 at 2.59 and 1 at 2.90 Å) and 6 Y at 3.10 to 3.43 Å", "Ga2": "2 Ga at 2.57 and 2.62 Å (103° apart) and 7 Y at 3.04 to 3.18 Å", "Ga3": "1 Ga at 2.62 Å, 1 Ag at 2.71 Å (Ga–Ga–Ag 106°) and 7 Y at 3.07 to 3.18 Å"}, "shortest_distances_of_other_pairs_Å": {"Ag–Ag": 3.73}, "lowest_mixture_of_other_formulas": [{"formula": "YGa", "space_group": "Cmcm", "share_of_atoms": 0.571, "formation_energy_eV_per_atom": -0.764, "structure_is_from": "the Materials Project"}, {"formula": "YAgGa", "space_group": "Imm2", "share_of_atoms": 0.429, "formation_energy_eV_per_atom": -0.573, "structure_is_by_analogy": true}], "energy_above_that_mixture_meV_per_atom": 19}, "structure": {"cell": {"a": 10.759, "b": 4.403, "c": 14.273, "beta": 110.16}, "sites": [["Y", "4i", 0.0372, 0, 0.3811], ["Y", "4i", 0.1038, 0, 0.9243], ["Y", "4i", 0.2376, 0, 0.2242], ["Ag", "4i", 0.2541, 0, 0.6065], ["Ga", "4i", 0.3758, 0, 0.4538], ["Ga", "4i", 0.3912, 0, 0.9249], ["Ga", "4i", 0.4741, 0, 0.7726]], "relaxed_in": "r²SCAN", "before_relaxation": {"source": "a calculated one from the Alexandria database", "space_group": "C2/m", "cell": {"a": 10.852, "b": 4.418, "c": 14.285, "beta": 110.06}, "sites": [["Y", "4i", 0.033, 0, 0.3795], ["Y", "4i", 0.105, 0, 0.9244], ["Y", "4i", 0.2373, 0, 0.2231], ["Ag", "4i", 0.256, 0, 0.6055], ["Ga", "4i", 0.3757, 0, 0.4539], ["Ga", "4i", 0.39, 0, 0.9251], ["Ga", "4i", 0.4754, 0, 0.7725]]}}, "notes_on_the_results": {"notes": ["The relaxed crystal is itself among the listed phases, one from Alexandria.", "The magnetic order is undecided, since the lowest states are too close to rank with confidence. One of them has a net moment of 0.4 μB per formula unit, and the values are for another.", "This is the lowest state found from seven collinear starts. The list's distances and energies, per magnetic atom, are from rougher runs with fewer k-points, on the structure relaxed from parallel spins. With the two compared states relaxed and with the full k-points, this state lies 0.4 meV per magnetic atom below parallel spins. The atoms that count as magnetic here are 2/3 of the Y."]}, "run_times": {"relaxation_and_ground_state": ["The learned potential PET-MAD, first guess at the structure, which DFT may not use (14 atoms): 10 s on 4 vCPUs (AMD EPYC).", "r²SCAN single point, 9 runs (14 atoms): from 14 s (120 k-points, light settings) to 4.3 min (120 k-points, spin-polarised, light settings) on 4 vCPUs, summing to 11 min.", "r²SCAN single point, 2 runs (spin-polarised): 4 s (14 atoms, 288 k-points) and 5 s (28 atoms, 60 k-points, light settings) on one H100 GPU.", "r²SCAN single point (28 atoms, 60 k-points, spin-polarised, light settings): 30 s on 16 vCPUs (AMD EPYC).", "r²SCAN relaxation, 2 runs (14 atoms, 144 k-points, 5 steps): 4 s and 5 s (spin-polarised) on one H100 GPU.", "r²SCAN single point with band energies (14 atoms, 144 k-points, bands at 232 k-points): 20 s on 16 vCPUs (AMD EPYC).", "Together these used 60 vCPU-minutes and 18 s of an H100."]}}